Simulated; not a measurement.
{"formula": "CuMg6ZnO8", "space_group": "P4/mmm", "property": "dielectric response", "method": {"name": "PBEsol+U (U = 7 eV on Cu) perturbation theory, at 0 K", "program": "dft", "known_error": "In our tests of PBEsol on magnetic insulators, nearly all with a U, the electronic permittivity was typically 17% above the measured one (17 crystals, whose mean errors ran from 5 to 40%), and the static one typically 15% off, mostly too high, and at worst by about 43% (19, many measured at room temperature)."}, "notes": ["HSE06, or a U, can also open a gap in a crystal that is really a metal, and an insulator's response then doesn't apply to it.", "The remaining notes are on the crystal's structure and ground state.", "Without a U, r²SCAN can turn an insulating oxide or halide with moments into a metal.", "r²SCAN can give a metal moments that are too large, or that the real one lacks, and can choose the wrong order."], "caution": "Some of these results are doubtful; see the notes after them.", "structure": {"cell": {"a": 4.22, "c": 8.397}, "sites": [["Cu", "1a", 0, 0, 0], ["Mg", "1c", 0.5, 0.5, 0], ["Mg", "1d", 0.5, 0.5, 0.5], ["Mg", "4i", 0, 0.5, 0.248], ["Zn", "1b", 0, 0, 0.5], ["O", "2e", 0, 0.5, 0.5], ["O", "2f", 0, 0.5, 0], ["O", "2g", 0, 0, 0.2481], ["O", "2h", 0.5, 0.5, 0.25]], "relaxed_in": "r²SCAN", "starting_structure": "a calculated one from the Materials Project"}, "values": {"static_permittivity": null, "electronic_permittivity": null, "ionic_permittivity": null, "refractive_index": null, "principal_refractive_indices": null, "birefringence": null, "reflectance_below_the_gap": null, "electronic_polarisability_Å3_per_formula_unit": null, "static_permittivity_tensor": null, "electronic_permittivity_tensor": null, "born_charges_e": null, "infrared_active_frequencies_cm-1": null, "permittivity_that_each_adds": null, "other_optical_frequencies_cm-1": null, "highest_polar_longitudinal_frequency_cm-1": null}, "ground_state": {"method": "r²SCAN", "program": "dft", "energy_above_hull_meV_per_atom": 30, "magnetic_order": "antiferromagnetic", "kind_of_order_is_decided_in_this_method": false}, "notes_on_the_results": {"notes": ["No permittivity is given. In r²SCAN the gap is under 0.3 eV, so the crystal was relaxed again in PBEsol+U, with a U of 7 eV on Cu. These results are for that crystal, and the structure that is given is the one from which it began. The new cell is 0.6% larger. In PBEsol+U the crystal has no gap, so it screens a steady field completely.", "The crystal has no gap in r²SCAN, and a separate run found one of 0.79 eV in HSE06.", "The remaining notes are on the crystal's structure and ground state.", "Learned potentials relaxed some other structures of this formula and put them higher, and DFT didn't calculate them, so one may still be lower.", "The magnetic order is undecided, since the lowest states are too close to rank with confidence.", "The Cu ions lie on a symmetry axis and, by a rough count from the net moment, may have their d level partly filled, and no run started from a Jahn–Teller distortion that alternates from ion to ion. So r²SCAN could have missed a gap that needs such a distortion, or an order of the orbitals or charges.", "The ground state's Fermi level lies about 1.2 eV below a gap of about 1.1 eV, with 2 holes between them for every 32 atoms."]}, "run_times": {"this_property": ["PBEsol+U single point, 2 runs (32 atoms, 32 k-points, spin-polarised): 17 to 22 s each on 4 vCPUs (Intel Xeon).", "PBEsol+U single point (32 atoms, 288 k-points, spin-polarised): 14 s on 16 vCPUs (AMD EPYC).", "PBEsol+U search for the lowest filling of the orbitals (32 atoms, 16 k-points, spin-polarised, light settings): 2.4 min on 4 vCPUs (Intel Xeon).", "PBEsol+U relaxation, 3 runs (32 atoms, spin-polarised): from 19 s (243 k-points, 6 steps) to 46 s (288 k-points, 5 steps) on 16 vCPUs, summing to 89 s.", "PBEsol+U single point with band energies (32 atoms, 288 k-points, bands at 100 k-points, spin-polarised): 35 s on 16 vCPUs (Intel Xeon).", "Together these used 49 vCPU-minutes."]}}